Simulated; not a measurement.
{"formula": "YRuAl", "space_group": "Pbcm", "property": "optical response and colour of a metal", "method": {"name": "r²SCAN", "program": "dft", "known_error": "In our tests on 21 metals, its reflectance near 633 nm missed the measured one by 4 percentage points in the median, but by 19 to 28 in copper, TiN and AuAl₂, and in an earlier test by 38 in VN."}, "notes": ["The spectrum is that of independent particles, without local fields or spin–orbit coupling. The free electrons' damping isn't calculated, but taken as 0.1 eV. The transitions between bands are smeared by 0.1 eV, and their lifetimes, which would smooth peaks and dips, are left out.", "A reflectance is a flat surface's at normal incidence, and the colour is that of its mirror reflection in daylight. They and ε are means over polarisations. The film is free-standing and has that mean ε, and the sunlight is AM1.5G. The sphere is far smaller than the wavelength, and a value for a range is a mean over photon energy.", "The lowest plasmon is taken as the first energy at which ε₁ rises through zero with an ε₂ under 2, or under 5 if that zero is sharp. The strongest peak of energy loss can lie far higher. Over 8 eV ε₁ often grazes zero, so the plasmon can be many eV wide, and another zero could have counted. Its energy hasn't been tested against measurement."], "values": {"unscreened_plasma_energy_of_free_electrons_eV": 2.75, "least_unscreened_plasma_energy_over_polarisations_eV": 2.23, "polarisation_of_plasmon_and_onset": "along b", "lowest_plasmon_eV": 15.93, "interband_onset_eV": null, "reflectance_percent": {"450 nm": 56, "550 nm": 54, "633 nm": 54, "650 nm": 55}, "permittivity_at_633_nm": {"ε1": -0.9, "ε2": 20}, "interband_ε2": {"0.5 eV": 52, "0.75 eV": 35, "1 eV": 34, "1.25 eV": 32, "1.5 eV": 26, "2 eV": 19, "3 eV": 12, "5 eV": 6.5}, "plasmonic_quality_−ε1/ε2_at_633_nm": 0.05, "colour_CIELAB": {"L*": 78, "a*": 0, "b*": -1, "C*": 1}, "sunlight_absorbed_by_an_opaque_piece_percent": 43, "daylight_through_a_10_nm_film_percent": 23, "width_of_hyperbolic_range_eV": 0.0, "absorption_of_a_small_sphere_in_water_um2_per_um3": {"400 to 700 nm": 16, "700 to 1350 nm": 4.7}, "mean_interband_ε2_from_800_to_2500_nm": 34}, "structure": {"cell": {"a": 5.425, "b": 7.562, "c": 5.695}, "sites": [["Y", "4d", 0.1403, 0.0992, 0.25], ["Ru", "4d", 0.3645, 0.4798, 0.25], ["Al", "4c", 0.6123, 0.25, 0]], "relaxed_in": "r²SCAN", "starting_structure": "a calculated one from the Alexandria database"}, "ground_state": {"method": "r²SCAN", "program": "dft", "energy_above_hull_meV_per_atom": 19, "magnetic_order": "none"}, "notes_on_the_results": {"notes": ["The free electrons' plasma energy is 2.75 eV (2.2 along a, 3.2 along b and 2.7 along c). The plasmon is given for light polarised along b, where the crystal conducts best. That polarisation's ε₁ first rises through zero at 0.74 eV, but with an ε₂ of 41 that is too damped to count as a plasmon. The lowest zero that is sharp, or has little loss, is the plasmon at 15.93 eV.", "For light polarised along b, the ε₂ of the transitions between bands is already over 1 at 0.3 eV, the lowest energy that is looked at, so no onset is given. A clear window, in which it stays under 1 just above the plasmon, is looked for only where the plasmon lies under 5 eV.", "At 633 nm, by axis, ε is 7.1 + 16i along a, −6.3 + 26i along b and −3.5 + 18i along c. Depending on the polarisation, it reflects 45% along a, 62% along b and 56% along c, a contrast of 17 points.", "The absorption of a small sphere of it in water has no strong, clear peak between 0.5 and 5 eV, but rises to 72 μm² per μm³ by 5 eV. The sphere's plasmon needs ε₁ near −3.5 and a small ε₂.", "From 0.40 eV to 2.55 eV, ε₁ is negative for one polarisation and positive for another, and that is the widest of several such stretches. But to count as hyperbolic it has to be larger in size than ε₂ in both, and no such range is 0.05 eV wide. Within that stretch it comes nearest at 0.63 eV, where ε is 12 + 29i along a, −18 + 44i along b and −7.0 + 53i along c.", "The remaining notes are on the crystal's structure and ground state.", "Another structure of this formula, one from OQMD in space group Pnma, lies 10 meV per atom below the crystal."]}, "run_times": {"this_property": ["r²SCAN single point with independent-particle optics (12 atoms, 240 k-points, 60-point k-mesh for the optics, 170 bands, k·p interpolation between the k-points): 87 s on 4 vCPUs (Intel Xeon)."]}}